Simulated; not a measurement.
{"formula": "NaLi3Ce2Se6", "space_group": "C2/m", "property": "refractive index and optical absorption", "method": {"name": "r²SCAN by independent particles, moved to HSE06's gap, without excitons, local fields, phonons or spin–orbit coupling", "program": "dft", "known_error": "In our tests on 54 crystals with direct gaps over 1.2 eV, it missed the refractive index measured below the gap by 3% on average, while Abbe numbers were about a quarter too high, and absorption near the edge was often only half the measured."}, "notes": ["The onsets share the error of HSE06's gap. In our three tests on gaps that end in an empty f level, HSE06 without spin–orbit coupling lay 0 to 1.1 eV above the measured optical gap.", "Coordinates of k are in the reciprocal axes of the conventional cell.", "The remaining notes are on the crystal's structure and ground state.", "r²SCAN leaves the 4f electron of trivalent Ce at the Fermi level, which can make an insulator a metal. A partly filled 4f shell has several states in r²SCAN, and a calculation can end in one that is up to 0.1 eV per atom above the lowest."], "caution": "Some of these results are doubtful; see the notes after them.", "structure": {"cell": {"a": 17.294, "b": 4.173, "c": 8.097, "beta": 101.69}, "sites": [["Na", "2a", 0, 0, 0], ["Li", "2c", 0, 0, 0.5], ["Li", "4i", 0.3392, 0, 0.1654], ["Ce", "4i", 0.3421, 0, 0.6792], ["Se", "4i", 0.1687, 0, 0.5757], ["Se", "4i", 0.1741, 0, 0.0902], ["Se", "4i", 0.4986, 0, 0.2641]], "relaxed_in": "r²SCAN", "starting_structure": "a calculated one from the Alexandria database"}, "values": {"refractive_index_at_long_wavelengths": 2.73, "electronic_permittivity": 7.45, "refractive_index_at_589_nm": 3.26, "refractive_index_at_589_nm_by_polarisation": {"at 3° from c": 3.11, "along b": 3.17, "nearly perpendicular to the bc plane": 3.5}, "birefringence_at_long_wavelengths": 0.266, "birefringence_at_589_nm": 0.384, "abbe_number": null, "onset_of_direct_absorption_at_1_per_μm_eV": 1.55, "onset_above_band_gap_eV": 0.1, "onset_of_direct_absorption_at_10_per_μm_eV": 1.88, "direct_absorption_at_589_nm_per_μm": 16, "efficiency_of_an_ideal_solar_cell_0.5_μm_thick_by_direct_absorption_percent": 29.1}, "ground_state": {"method": "r²SCAN", "program": "dft", "energy_above_hull_meV_per_atom": 60, "magnetic_order": "none"}, "notes_on_the_results": {"notes": ["Every transition is moved up by 0.73 eV, which makes the least direct gap 1.45 eV, as in HSE06. That is also its band gap, to within 0.02 eV.", "The transition across r²SCAN's least direct gap, at the zone-boundary point k = (0.5, 0.5, 0), is forbidden or nearly so: its Kane energy 2|p|²/m is under 0.01 eV. No transition at that point up to 3.0 eV higher has a mean Kane energy of 1 eV.", "Some polarisation reaches 1 per μm at 1.51 eV, and at 1.62 eV all of them do, a spread of 0.11 eV. The first polarisation lies nearly perpendicular to the ab plane and the last along b, 90° apart.", "Up to 8 eV, the mean ε₂, smoothed by 0.1 eV, has peaks of 7.4 at 2.6 eV, 5.3 at 5.1 eV and 8.9 at 7.2 eV.", "Light of 589 nm lies above the direct gap, so the index there is the real part of a complex one, which we haven't tested and which can change fast with the wavelength. The mean index doesn't rise from 656 nm to 486, where it is 3.43 and 3.04, so it has no Abbe number.", "Sunlight (AM1.5G) offers 31.1 mA/cm² above the band gap of 1.44 eV, of which a film 500 nm thick on a mirror, with no reflection at its front, absorbs 27.7. With only the radiative loss of a perfect absorber with that gap, a film's efficiency would be 29.1%. That is as uncertain as the absorption near the edge.", "The shift exceeds the gap that it corrects, so the strength of the absorption near the edge is uncertain. r²SCAN misplaces the f levels of Ce, so the transitions from or to them are unreliable.", "Spin–orbit coupling, which is left out, narrows the least direct gap by 0.11 eV, and may move the onsets by as much.", "The remaining notes are on the crystal's structure and ground state.", "At its size, the gap in r²SCAN is typically 20 to 40% too narrow, by our tests, and can be under half the real one.", "Its Ce comes out tetravalent, with no moment, which is doubtful in a compound without N, O, F or Cl: in our tests Ce was trivalent in all 30 such compounds that had a gap and a measured structure, though most of their formulas ask for that. So the real crystal, if it exists, may have moments on Ce, and then a narrower gap or none, whatever the method's usual error."]}, "run_times": {"this_property": ["HSE06 single point with band energies (12 atoms, 64 k-points, bands at 7 k-points): 6.2 min on 16 vCPUs (Intel Xeon).", "r²SCAN single point with independent-particle optics (12 atoms, 135 k-points, 146 bands, k·p interpolation between the k-points): 1.7 min on 4 vCPUs (Intel Xeon).", "r²SCAN single point with independent-particle optics (12 atoms, 135 k-points, 1 k-point for the optics, 43 empty bands): 61 s on 4 vCPUs (Intel Xeon).", "Together these used 1.8 vCPU-hours."]}}